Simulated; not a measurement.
{"formula": "BaCuSeF", "space_group": "P4/nmm", "property": "surface energy and band edges", "of": {"face": "(1 0 1)", "termination": "Ba, with CuF at 0.66 Å beneath it as cut"}, "method": {"name": "r²SCAN on a slab, with HSE06 for the band edges that are marked so", "program": "dft", "known_error": "In our tests on ten faces, ionisation energies were on average 0.4 eV off in HSE06 and 0.8 in r²SCAN, and up to 1.1 and 1.7 too low (MgO), and seven faces' affinities 0.3 and 0.4 eV off on average, and up to 0.9 and 1.2; the surface energy is untested."}, "notes": ["The band edges are the crystal's own, and leave out the face's states in the gap.", "The cut breaks 9.4 Ba–Se (3.40 Å), 4.7 Ba–F (2.63 Å), 4.7 Cu–Cu (2.99 Å) and 4.7 Cu–Se (2.53 Å) bonds per nm², for the two new faces together.", "The Cu–Cu pairs were taken for bonds by their distances alone. Here those atoms are at most weakly bonded to each other, so those pairs are better read as contacts.", "The slab is bare and stoichiometric. A learned potential (PET-OMat) chose its cut and starting positions, from which r²SCAN relaxed it, with its middle held. A reconstruction may have been missed.", "The remaining notes are on the crystal's structure and ground state.", "r²SCAN puts Cu's and Ag's filled d levels too high, so such a compound's gap is typically 0.6 to 1.1 eV too narrow, and can close."], "caution": "Some of these results are doubtful; see the notes after them.", "values": {"surface_energy_J_per_m2": 0.59, "ionisation_energy_eV": 2.15, "electron_affinity_eV": 0.43, "ionisation_energy_hse06_eV": 2.69, "electron_affinity_hse06_eV": 0.14, "gap_at_face_eV": 1.34, "empty_surface_states_below_conduction_bottom_eV": 0.39, "tensile_surface_stress_averaged_over_directions_N_per_m": 0.1, "outer_atoms_move_out_from_slab_middle_A": {"Ba": -0.14}}, "measured": ["Measured on BaCuSeF (P4/nmm): ionisation energy 5.17 eV (film, XPS/UPS)."], "structure": {"origin_choice": 2, "cell": {"a": 4.221, "c": 9.17}, "sites": [["Ba", "2c", 0.25, 0.25, 0.3288], ["Cu", "2a", 0.75, 0.25, 0], ["Se", "2c", 0.25, 0.25, 0.8483], ["F", "2b", 0.75, 0.25, 0.5]], "relaxed_in": "r²SCAN", "starting_structure": "a calculated one from the Materials Project", "slab": {"atoms": 40, "thickness_A": 19.2, "surface_cell": {"a": 4.22, "b": 10.09, "gamma": 90.0}}}, "ground_state": {"method": "r²SCAN", "program": "dft", "energy_above_hull_meV_per_atom": 0, "magnetic_order": "none"}, "notes_on_the_results": {"notes": ["The lowest of the face's empty states lies only 0.81 eV under the vacuum level, and so may reach well outside the face.", "Another cut of this face gives 0.47 J/m²."]}, "run_times": {"this_property": ["The learned potential PET-OMat, first guess at the structure, which DFT may not use (8 atoms): 11 s on 4 vCPUs (AMD EPYC).", "The learned potential PET-OMat, screening and relaxations of candidate slabs, 3 runs (at most 128 atoms): from 46 s (1 face) to 4.6 min (12 faces) on 16 vCPUs, summing to 6.4 min.", "r²SCAN relaxation in a fixed cell, 8 runs (8 k-points, cell with vacuum): from 19 s (24 atoms, 5 steps) to 49 s (48 atoms, 5 steps) on 16 vCPUs (AMD EPYC), summing to 4.2 min.", "r²SCAN single point, 11 runs: from 7 s (8 atoms, 80 k-points) to 51 s (32 atoms, 10 k-points, cell with vacuum) on 4 vCPUs, summing to 5.2 min.", "r²SCAN single point, 4 runs (cell with vacuum): from 18 s (40 atoms, 15 k-points) to 24 s (48 atoms, 10 k-points) on 16 vCPUs (AMD EPYC), summing to 85 s.", "r²SCAN single point with band energies, 4 runs (bands at 21 k-points, cell with vacuum): from 44 s (40 atoms, 15 k-points) to 57 s (48 atoms, 10 k-points) on 16 vCPUs (AMD EPYC), summing to 3.3 min.", "r²SCAN single point with band energies, 2 runs (8 atoms, bands at 1 k-point): 9 s (75 k-points) and 10 s (64 k-points) on 4 vCPUs (AMD EPYC).", "HSE06 single point (8 atoms, 64 k-points): 10 s on 16 vCPUs (AMD EPYC).", "HSE06 single point, 4 runs (cell with vacuum): from 3.5 min to 6.3 min (both of those: 24 atoms, 6 k-points) on 16 vCPUs (AMD EPYC), summing to 21 min.", "Together these used 10 vCPU-hours.", "These runs were for 4 cuts of its faces together."]}}